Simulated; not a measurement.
{"property": "migration barrier, by several methods", "host": "GeO2", "host_structure": "α-quartz", "defect": "interstitial Cu", "charge": 1, "unpaired_electrons": 0, "definition": "The highest point of the lowest path that was found on which the guest can travel without end in at least one direction, counted from the defect's lowest form (a form is a relaxed local minimum), at a fixed charge and spin. As for diffusion in equilibrium, the path needn't pass through that form, though a guest that starts there has to get out of it first. The guest may take a host atom's site while that atom stays beside it (within 3.3 Å for the lowest form, unless the path has a lower one, and about 4.7 Å on the way, or 0.3 Å more in the larger cell). It leaves out the energy to form the defect, and any trapping at others. That path is r²SCAN's, for travel along [0 0 1]. A rough first look in r²SCAN tried the charges +2, +1 and 0, and set aside 0, for which it had no lowest form that held its carriers. This one was taken as the lowest of the rest over part of the gap. It needn't be the stable one at a given Fermi level.", "in_every_method": "The structures are r²SCAN's, in fixed supercells on the host's r²SCAN lattice, and the other methods' values are at those. A method shares the doubts of those that it builds on. There is no zero-point, thermal or spin–orbit term, and the two functionals have no added dispersion term. The values are for supercells with no spin polarisation, and a state with opposite moments on two parts of the defect can be lower. A charged cell has a uniform background, and no correction, which would nearly cancel in a barrier.", "check_against_measurements": "The only measured barriers of interstitials in oxides were of H, Li and He in TiO₂, SnO₂ and In₂O₃. The methods agreed far better with each other than with those. The search can miss a lower form or path, which no later method would mend, and a measured barrier can include trapping or be along a harder direction.", "methods": [{"method": "r²SCAN", "program": "dft", "how": "Plane-wave PAW DFT, on the host's r²SCAN lattice, with the supercell fixed and all atoms free. Forms were relaxed from many starts and joined by climbing-image elastic bands, in r²SCAN at 420 eV, in 72 sites with one mean-value k-point. The search then went on from its low forms and hops in 243 sites with the Γ point. In all it took 70 relaxations and 25 bands in r²SCAN. r²SCAN's barrier is from single points on the deciding structures, at 520 eV with one mean-value k-point. Those runs were made earlier, and aren't among the times below.", "known_error": "It missed 5 measured barriers in oxides by 0.42 eV on average (at worst 1.16 too low).", "barrier_eV": 0.23}, {"method": "HSE06", "program": "dft", "how": "r²SCAN's value, plus the change from r²SCAN to HSE06 in self-consistent single points, in 72 sites at 520 eV with one mean-value k-point.", "known_error": "It missed 5 measured barriers in oxides by 0.44 eV on average (at worst 1.17 too low).", "barrier_eV": 0.15}, {"method": "RPA+ on r²SCAN's orbitals", "program": "dft", "how": "r²SCAN's value, plus the change from r²SCAN to exact exchange with random-phase correlation and a local short-range correction, evaluated once on r²SCAN's orbitals. That is for the whole cell of 72 sites at 500 eV, without the cores' correlation, at the one k-point (½, ½, 0).", "known_error": "It missed 5 measured barriers in oxides by 0.47 eV on average (at worst 1.16 too low). Another k-point moved its change by up to 0.24 eV in a test with a small gap, and by 0.03 or less in four others.", "barrier_eV": 0.2, "each_run_with_its_scf": ["28.5 minutes on 32 vCPUs, with 20 GiB", "14.2 minutes on 32 vCPUs, with 20 GiB"]}, {"method": "RPA+ on HSE06's orbitals", "program": "dft", "how": "HSE06's value, plus the change from HSE06 to exact exchange with random-phase correlation and a local short-range correction, evaluated once on HSE06's orbitals. That is for the whole cell of 72 sites at 500 eV, without the cores' correlation, at the one k-point (½, ½, 0).", "known_error": "It missed 5 measured barriers in oxides by 0.47 eV on average (at worst 1.16 too low). Other k-points moved its change by up to 0.05 eV in five hops in Si and Ge.", "barrier_eV": 0.17, "each_run_with_its_scf": ["25.0 minutes on 32 vCPUs, with 24 GiB", "20.1 minutes on 32 vCPUs, with 24 GiB"]}, {"method": "CCSD(T) embedded in RPA+", "program": "dft", "how": "The value in RPA+ on HSE06's orbitals, plus the change when coupled cluster with singles, doubles and perturbative triples replaces it for 50 electrons on and around 1 Cu and 4 O, in the same cell and at the same k-point. It keeps about 8 to 11 virtual natural orbitals for each occupied one, with an MP2 correction for more. The rest of the crystal stays in RPA+.", "known_error": "It missed 5 measured barriers in oxides by 0.46 eV on average (at worst 1.13 too low). A larger region or more virtual orbitals moved it by up to 0.03 eV in five simple closed-shell hops.", "barrier_eV": 0.14, "each_run_with_its_scf_and_rpa": ["38.5 minutes on 32 vCPUs, with 28 GiB", "42.9 minutes on 32 vCPUs, with 28 GiB"]}], "warnings_in_those_runs": {"correlation_precision": "With these settings, the correlated method runs partly below double precision."}, "structures": {"about": "r²SCAN's places in the smaller cell, in Å, of the atoms near the change, at the minimum and then at the saddle, where like atoms are paired by nearness. The saddle needn't lie beside the minimum, so the arrows needn't show a single hop, and an atom's periodic image may be nearer to the guest than the place that is shown. A star marks CCSD(T)'s region.", "unit_cell_ang": [[4.986, 0.0, 0.0], [-2.493, 4.318, 0.0], [0.0, 0.0, 5.677]], "supercell_ang": [[9.973, 0.0, 0.0], [-4.986, 8.637, 0.0], [0.0, 0.0, 11.354]], "atoms": ["Cu* 0.00 0.00 0.00 → -0.54 0.21 0.90", "O* -0.10 1.84 -0.36 → -0.05 1.78 -0.36", "O* -0.10 -1.84 0.37 → -0.18 -1.81 0.43", "O* -2.28 -0.46 1.46 → -2.33 -0.58 1.48", "O* 0.66 1.36 2.33 → 0.70 1.33 2.25", "Ge -1.78 -2.06 0.98 → -1.83 -2.20 0.95", "Ge 0.84 2.52 1.02 → 0.90 2.54 0.95", "O -2.28 0.47 -1.45 → -2.27 0.43 -1.44", "O 0.66 -1.36 -2.32 → 0.60 -1.26 -2.27", "Ge 0.84 -2.51 -1.02 → 0.77 -2.39 -0.96", "Ge -1.78 2.07 -0.97 → -1.70 2.02 -0.99", "O 2.57 0.41 -1.41 → 2.62 0.43 -1.41", "O 2.57 -0.40 1.41 → 2.69 -0.38 1.47", "Ge 1.66 0.02 2.86 → 1.73 0.02 2.87", "O 0.61 -1.28 3.34 → 0.63 -1.26 3.33", "O -2.59 2.69 0.42 → -2.53 2.66 0.41"]}, "run_times": ["r²SCAN single point, in the DFT code, 2 runs (73 atoms): 12 s each on 16 vCPUs (AMD EPYC).", "HSE06 single point, in the DFT code, 2 runs (73 atoms): 41 to 48 s each on 16 vCPUs (AMD EPYC).", "RPA+ single point on r²SCAN's orbitals, in the DFT code, 2 runs (73 atoms): 856 to 1,711 s each on 32 vCPUs (AMD EPYC).", "RPA+ single point on HSE06's orbitals, in the DFT code, 2 runs (73 atoms): 1,206 to 1,503 s each on 32 vCPUs (AMD EPYC, Intel Xeon).", "CCSD(T) within RPA+ single point on HSE06's orbitals, in the DFT code, 2 runs (73 atoms): 2,311 to 2,575 s each on 32 vCPUs (AMD EPYC)."]}